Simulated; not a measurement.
{"step": "Zn(C2H5)* + NiCl2* → Zn(C2H5)Cl* + NiCl*", "face": "Ni(111)", "about": "Part of a network of reactions for the thermal atomic layer deposition of Ni on itself. The slab was cut from the crystal at rev-vdW-DF2's lattice (a = 3.497 Å), and is 6.1 Å thick, with its lowest 50% of atoms held. It's a magnet in rev-vdW-DF2, with up to 0.7 μB on an atom, and the learned potentials that proposed its structures take no spin. In rev-vdW-DF2's tests of this slab with Cl, CO and an adatom, a finer k-mesh than the energies' moved an energy of adsorption by up to 0.01 eV (0.8%), a wider cell (where the site was the same) by 0.007 eV (0.4%), and more held layers by 0.01 eV (0.6%), where the percentages are of those energies' mean size. r²SCAN+rVV10 makes the clean slab a stronger magnet than rev-vdW-DF2 does (0.81 μB an atom against 0.65), and can stand apart on it: counted from CH₄ and H₂, it puts a C atom 0.48 eV higher, against at most 0.13 on the pure metals without spin.", "method": "Plane-wave PAW DFT in our DFT code. rev-vdW-DF2 made the structures and vibrations, from starts that learned potentials proposed, and r²SCAN+rVV10, optB88-vdW and RPBE are single points on those structures. optB88-vdW is close kin to rev-vdW-DF2, so their agreement shows little, and RPBE has no dispersion, so it binds large fragments too weakly. A star marks what is adsorbed. Each fragment is alone in its cell on a clean face, where a film that grows is crowded and rough. Energies are electronic, with no zero-point energy unless they say so. The slab is Ni64, with its lowest 32 atoms held, in a cell of 0.85 nm² by 25 Å, with a dipole correction. Its k-mesh is 2×2 shifted for structures and 3×3 shifted for energies, which are extrapolated from a Gaussian smearing of 0.2 eV. Each energy had a search for lower electronic states. rev-vdW-DF2's also tested for a magnet, and the other methods have spin only where it found one. Reactants and products are each at their lowest found, and apart, from runs that aren't among those timed here. For a metal complex that any cycle doses, a whole silane, H2, O2, O3 and N2O, that is only among the forms in which it lands from the gas.", "search": "The learned potential PET-MAD began 36 scans and 80 guesses with the bonds half made, and refined the lowest.", "known_errors": ["Against 9 binding energies of H, O and small molecules on Ru, Rh and Ir, derived from measurements, the mean absolute error was 0.33 eV (29% of the mean size) in rev-vdW-DF2, 0.49 (43%) in r²SCAN+rVV10, 0.33 (29%) in optB88-vdW and 0.29 (25%) in RPBE. In rev-vdW-DF2, all of them were too strong. RPBE's error is mostly that of NH₃ and two alkanes, which it binds too weakly or not at all. In rev-vdW-DF2, 7 differences between them of over 0.2 eV (0.61 on average) were 25% off, and 100% had the right sign. So rev-vdW-DF2 missed our pass mark (0.2 eV and 25%, with differences under 50% off and 85% right in sign). Trends between faces are barely tested. No measured case had a halogen, a precursor or a large ligand, or was on Mo or a compound.", "In all 26 whole reactions that were checked against tabulated enthalpies (of metal halides, carbonyls and RuO₄), all four methods put the way from the gaseous precursor to the film too far uphill, by a mean 1.6 to 1.9 eV a molecule (47% to 57% of the mean size). Their spread doesn't show this error, and how it's shared among the steps is unknown.", "A random 162 steps were searched again on PET-MAD alone, about three times as hard and from another seed. In rev-vdW-DF2 its top was over 0.1 eV lower (about 14% of a typical barrier) in 24, and that much higher in 11. Only 10 of the lower ones were converged saddles that lead to the products, and those were at most 0.5 eV lower.", "As a test of the program alone, VASP made r²SCAN+rVV10 single points on the same structures for 1099 steps of smaller fragments without spin. Its barriers differed from our DFT code's by a mean 0.004 eV (0.6% of their mean size), and by at most 0.03."], "outcome": "Its barrier is unknown, which doesn't show that the step is slow. The search with the potential found no path from these reactants to these products.", "notes": ["Zn(C2H5)Cl* has no energy, as it relaxed to Zn(C2H5)* + Cl*."], "run_times": ["a search for a fragment's poses with the learned potential PET-MAD (72 atoms): 385 s on 16 vCPUs (Intel Xeon).", "a search for a step's saddles with the learned potential PET-MAD (75 atoms): 1,415 s on 16 vCPUs (AMD EPYC)."]}